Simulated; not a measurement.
{"formula": "MnV2Se4", "space_group": "C2/m", "property": "lattice thermal conductivity", "of": {"temperature_K": 300}, "method": {"name": "the phonons' Boltzmann equation with three-phonon, four-phonon and isotope scattering but none by spins, and wave-like tunnelling between branches, on forces from r²SCAN", "program": "The DFT code, phono3py 4.13 and FourPhonon 1.3, with our own scripts for the force constants", "known_error": "In our test of r²SCAN near 300 K on 44 crystals that are bonded in three dimensions, it lay typically 13% above single crystals' measured values and 50% above polycrystals', and one in ten was off by a factor of 2. None of those was a metal or a magnet, or held hydrogen."}, "notes": ["The crystal is taken as perfectly ordered, and any mixing of its elements on one kind of site, as in a solid solution, would usually lower the conductivity, and greatly if their masses differ widely.", "The conductivity is a mean over directions, for the perfect lattice as it is at 0 K, whether or not that survives to this temperature.", "The force constants were fitted to the forces in 100 randomly displaced supercells, with Born charges found by perturbation theory with PBEsol+U, on the crystal as relaxed in that, with a U of 3.9 eV on Mn and 2.4 eV on V.", "The strongest bonds set the cubic forces' share, which says little of a loosely held atom.", "The carriers' medians are weighted by the heat that each mode carries, and that of the free path needn't be the product of the other two. These medians follow whichever modes still carry the heat, so more scattering can raise them.", "Branches are counted from the lowest at each wavevector.", "The phonons' mesh has 1,530 wavevectors, and a listed mode's share of the heat is that of all its equivalent wavevectors together. The modes nearest Γ also stand for the longer waves that the mesh misses, so their shares, and those of the lowest frequencies, depend on the mesh.", "Tunnelling between branches is in the conductivity, and is left out of the shares of the heat and of the medians.", "An element's sites are numbered in the order in which the structure lists them.", "The heat capacity and the diffusivity too are the vibrations' alone.", "Wavevectors q are in the reciprocal axes of the conventional cell.", "The remaining notes are on the crystal's structure and ground state.", "r²SCAN can choose the wrong magnetic order, or give one to a crystal that really has none."], "caution": "The crystal's structure or ground state is in some doubt; see the notes after the results.", "values": {"conductivity_W_per_m_K": 4.3, "conductivity_by_axis_W_per_m_K": {"a": 3.1, "b": 5.6, "c": 4.4}, "principal_conductivities_W_per_m_K": [2.8, 4.4, 5.6], "isotopically_pure_conductivity_W_per_m_K": 4.4, "conductivity_in_100_nm_grains_W_per_m_K": 3.2, "conductivity_by_axis_within_one_100_nm_grain_W_per_m_K": {"a": 2.3, "b": 4.2, "c": 3.1}, "frequency_below_which_heat_is_carried_in_100_nm_grains_cm-1": {"50%": 77, "90%": 140}, "percent_of_heat_by_the_lowest_three_branches_in_100_nm_grains": 71, "lattice_thermal_diffusivity_mm2_per_s": 2.2, "isochoric_heat_capacity_MJ_per_m3_K": 1.94, "heat_carriers": {"median_free_path_nm": 20, "median_speed_km_per_s": 2.4, "median_lifetime_ps": 8.3, "percent_of_heat_capacity_that_carries_half_the_heat": 1.9}, "frequency_below_which_heat_is_carried_cm-1": {"50%": 63, "90%": 128}, "percent_of_heat_by_frequency_cm-1": {"0 to 20": 7, "20 to 40": 23, "40 to 60": 17, "60 to 80": 18, "80 to 100": 15, "100 to 120": 9, "120 to 140": 5, "140 to 160": 3, "over 160": 5}, "percent_of_heat_by_branch": {"1": 21, "2": 27, "3": 30, "4": 3, "5": 5, "6": 3, "7 to 21": 11}, "modes_that_carry_the_most_heat": [{"branch": 3, "at": "q = (0, 1/17, 0)", "equivalent_wavevectors": 2, "frequency_cm-1": 26, "speed_km_per_s": 4.8, "lifetime_ps": 76, "percent_of_heat": 2.9}, {"branch": 3, "at": "q = (1/5, 0, 0)", "equivalent_wavevectors": 2, "frequency_cm-1": 23, "speed_km_per_s": 4.2, "lifetime_ps": 60, "percent_of_heat": 1.6}, {"branch": 3, "at": "q = (0, 1/17, 1/9)", "equivalent_wavevectors": 4, "frequency_cm-1": 41, "speed_km_per_s": 4.8, "lifetime_ps": 25, "percent_of_heat": 1.6}, {"branch": 3, "at": "q = (1/5, 0, −1/9)", "equivalent_wavevectors": 2, "frequency_cm-1": 31, "speed_km_per_s": 4.7, "lifetime_ps": 38, "percent_of_heat": 1.5}, {"branch": 2, "at": "q = (1/5, 1/17, −1/9)", "equivalent_wavevectors": 4, "frequency_cm-1": 25, "speed_km_per_s": 2.9, "lifetime_ps": 59, "percent_of_heat": 1.5}, {"branch": 1, "at": "q = (1/5, 1/17, 0)", "equivalent_wavevectors": 4, "frequency_cm-1": 19, "speed_km_per_s": 2.5, "lifetime_ps": 79, "percent_of_heat": 1.4}, {"branch": 3, "at": "q = (1/5, 1/17, −1/9)", "equivalent_wavevectors": 4, "frequency_cm-1": 39, "speed_km_per_s": 4.6, "lifetime_ps": 21, "percent_of_heat": 1.3}, {"branch": 3, "at": "q = (0, 0, 1/9)", "equivalent_wavevectors": 2, "frequency_cm-1": 30, "speed_km_per_s": 4.6, "lifetime_ps": 30, "percent_of_heat": 1.2}], "heat_capacity_weighted_anharmonic_linewidth_percent_of_frequency": 1.3, "cubic_forces_at_classical_thermal_displacements_percent_of_harmonic": 18, "four_phonon_percent_of_heat_carrying_phonons_scattering": 6, "tunnelling_percent_of_conductivity": 3}, "structure": {"cell": {"a": 13.545, "b": 3.687, "c": 6.245, "beta": 115.35}, "sites": [["Mn", "2a", 0, 0, 0], ["V", "4i", 0.2548, 0, 0.2949], ["Se", "4i", 0.1199, 0, 0.4633], ["Se", "4i", 0.3588, 0, 0.0167]], "relaxed_in": "r²SCAN", "starting_structure": "a calculated one from the Open Quantum Materials Database"}, "ground_state": {"method": "r²SCAN", "program": "dft", "energy_above_hull_meV_per_atom": 1, "magnetic_order": "antiferromagnetic"}, "notes_on_the_results": {"notes": ["The direction of the lowest principal value lies 1° from the normal to b and c.", "The forces are those of the antiferromagnetic state that was calculated, at 0 K. Its spins then have less symmetry than the crystal, so the fit averages the force constants over their domains, and misses the harmonic forces by 2.7%. Heat that the spins carry is left out, and so is their scattering of phonons. That scattering would lower the lattice's part, above all where the spins are disordered. In our test at 300 K, MnF₂, MnO and MnTe, and NiO and Fe₂O₃ with a U, came out at 0.7 to 1.4 times their measured conductivities, but Cr₂O₃ at 3.4 times.", "The conductivity would be 8% higher without four-phonon scattering, and unchanged in the relaxation-time approximation.", "Our own correction for the longest sound waves, which phono3py's mesh samples poorly, gives 9% of the conductivity.", "The grains' walls are taken to scatter every phonon. The conductivity in grains includes 0.13 W/(m K) of tunnelling, which was calculated again with the walls' scattering added to the modes' widths. The values by axis within one grain include tunnelling.", "Tunnelling isn't calculated again for the mean values without four-phonon scattering and with one isotope of each element, but is held at 0.13 W/(m K).", "By the fitted force constants, the lowest optical mode at Γ is 98 cm⁻¹, moving the atoms mostly along b, with 71% of its kinetic energy on Mn and 22% on Se (19% on Se1); and the lowest mode of the waves that double the cell, at the zone-boundary point q = (1, 0, 0), is 44 cm⁻¹, moving the atoms mostly along b, with 71% of its kinetic energy on Se (45% on Se1 and 27% on Se2) and 29% on V. A mode can be low because its atoms are heavy, so these shares needn't show which atom is held most loosely.", "A separate calculation of its harmonic spectrum, by frozen waves, found no imaginary mode at its own wavevectors.", "The remaining notes are on the crystal's structure and ground state.", "In its magnetic order, a distortion shifts atoms by up to 0.02 Å, which is averaged out in the structure that is given.", "Without a U, the gap in r²SCAN of a compound with moments on an open d shell can be several times too narrow."]}, "run_times": {"this_property": ["Drawing of randomly displaced supercells: 2 s on 4 vCPUs (AMD EPYC).", "r²SCAN single point, 104 runs (spin-polarised): from 21 s (42 atoms, 10 k-points) to 97 s (70 atoms, 10 k-points) on 16 vCPUs, summing to 97 min.", "PBEsol+U single point, 4 runs (14 atoms, spin-polarised): from 15 s to 20 s (both of those: 30 k-points) on 4 vCPUs (AMD EPYC), summing to 67 s.", "PBEsol+U single point, 2 runs (14 atoms, spin-polarised): 19 s (150 k-points) and 25 s (192 k-points) on 16 vCPUs (AMD EPYC).", "PBEsol+U search for the lowest filling of the orbitals, 2 runs (14 atoms, 8 k-points, spin-polarised, light settings): 15 to 62 s each on 4 vCPUs (AMD EPYC).", "PBEsol+U relaxation (14 atoms, 72 k-points, spin-polarised, 6 steps): 26 s on 16 vCPUs (AMD EPYC).", "PBEsol+U single point with band energies, 3 runs (14 atoms, 150 k-points, spin-polarised): from 19 s (bands at 24 k-points) to 62 s (bands at 159 k-points) on 16 vCPUs (AMD EPYC), summing to 1.8 min.", "PBEsol+U DFPT permittivity and Born charges with their ground state (14 atoms, 150 k-points, further k-points of its own for the field's response, spin-polarised): 2.2 min on 16 vCPUs (AMD EPYC).", "phono3py and FourPhonon, phonon Boltzmann transport with three-phonon scattering and randomly sampled four-phonon processes, after a fit of force constants to given forces (7 atoms, 1,530 three-phonon q-points): 5.7 min on 16 vCPUs (Intel Xeon).", "Together these used 29 vCPU-hours."]}}